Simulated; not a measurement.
{"formula": "Sb4Se3S3", "space_group": "Pmc2_1", "property": "spontaneous polarisation and its reversal", "method": {"name": "r²SCAN+rVV10, with a search for a non-polar structure from which the Berry phase could be followed, at 0 K", "program": "The DFT code, with our own scripts for that search", "known_error": "The error of these figures isn't known, since our tests against measurement counted no such run."}, "notes": ["Of six far references that were found, DFT was given only the two that a learned potential, PET-OMat, chose after relaxing each itself. No value here is the potential's.", "The search can miss a real ferroelectric, as in our tests it did NaNO₂, which reverses by turning its groups.", "The values leave out spin–orbit coupling.", "The remaining notes are on the crystal's structure and ground state.", "Without spin–orbit coupling, a narrow gap in r²SCAN+rVV10 of a compound of Sb, Te, Hg or Tl can be too wide as well as too narrow."], "caution": "Some of these results are doubtful; see the notes after them.", "structure": {"cell": {"a": 3.913, "b": 11.407, "c": 11.611}, "sites": [["Sb", "2a", 0, 0.0885, 0], ["Sb", "2a", 0, 0.2937, 0.3222], ["Sb", "2b", 0.5, 0.2098, 0.6225], ["Sb", "2b", 0.5, 0.4212, 0.9395], ["Se", "2a", 0, 0.049, 0.6869], ["Se", "2a", 0, 0.3815, 0.5285], ["Se", "2b", 0.5, 0.1233, 0.4152], ["S", "2a", 0, 0.3099, 0.8472], ["S", "2b", 0.5, 0.1968, 0.0932], ["S", "2b", 0.5, 0.4454, 0.2651]], "relaxed_in": "r²SCAN+rVV10", "starting_structure": "a calculated one from the Materials Project"}, "values": {"spontaneous_polarisation_μC_per_cm2": null, "switching_barrier_upper_bound_meV_per_atom": null, "polar_well_depth_upper_bound_meV_per_atom": null, "ideal_switching_field_upper_bound_MV_per_cm": null}, "ground_state": {"method": "r²SCAN+rVV10", "program": "dft", "energy_above_hull_meV_per_atom": 7, "magnetic_order": "none"}, "notes_on_the_results": {"notes": ["This run failed a check, so its figures are only in these notes, as calculated, and aren't given as values. The non-polar structure that was found is so distant that, without a firm path to it, it says little of the polar well.", "No polarisation or barrier is given. The reference is a non-polar structure halfway to the reversed crystal, but it has no gap, or one under 0.15 eV, in r²SCAN+rVV10 (whose gaps are usually too narrow). Each atom is taken straight to a nearby place of its kind in the reversed copy, so routes on which a group turns far, and most on which layers slide, aren't tried.", "Relaxed with its symmetry held, the reference has space group C222_1, and came out 201 meV per atom above the crystal.", "With its own axes and origin, it has a = 10.586 Å, b = 11.364 Å and c = 10.124 Å, with Sb at 4a (0.0747, 0, 0), Sb at 4a (0.4247, 0, 0), Sb at 8c (0.2448, 0.0818, 0.3349), Se at 4b (0, 0.6076, 0.25), Se at 8c (0.2475, 0.1359, 0.5862), S at 4b (0, 0.088, 0.25) and S at 8c (0.2496, 0.1226, 0.9081).", "Another reference, in space group P2/c, lies 243 meV per atom above the crystal. It gives no polarisation, since it has no gap, or one under 0.15 eV, in r²SCAN+rVV10 (whose gaps are usually too narrow).", "The search found only far references, which take a large shear, or a shift of over 1.2 Å for some atom or 0.56 Å as a root mean square. A real crystal may well not switch by so long a route."]}, "run_times": {"this_property": ["The learned potential PET-OMat, screening of polarisation-switching paths (20 atoms, 6 paths): 74 s on 4 vCPUs (AMD EPYC).", "r²SCAN+rVV10 relaxation, 6 runs (20 atoms): from 30 s (20 k-points, 17 steps) to 92 s (72 k-points, 8 steps) on 16 vCPUs (AMD EPYC), summing to 5.4 min.", "Together these used 91 vCPU-minutes."]}}